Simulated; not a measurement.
{"fragment": "cyclo[C(CHCH2)CCCHCH]", "formula": "C7H5", "face": "Ru(10-15)", "about": "Part of a network of reactions for the thermal atomic layer deposition of Ru on itself. The slab was cut from the crystal at rev-vdW-DF2's lattice (a = 2.711, c = 4.276 Å), and is 7.2 Å thick, with its lowest 50% of atoms held. It has narrow (0001) terraces, between steps of both close-packed sorts. In rev-vdW-DF2's tests of this slab with Cl, CO and an adatom, a finer k-mesh than the energies' moved an energy of adsorption by up to 0.01 eV (0.6%), a wider cell (where the site was the same) by 0.01 eV (0.6%), and more held layers by 0.13 eV (7.0%), where the percentages are of those energies' mean size.", "method": "Plane-wave PAW DFT. rev-vdW-DF2 made the structures and vibrations, from starts that learned potentials proposed, and r²SCAN+rVV10, optB88-vdW and RPBE are single points on those structures. optB88-vdW is close kin to rev-vdW-DF2, so their agreement shows little, and RPBE has no dispersion, so it binds large fragments too weakly. A star marks what is adsorbed. Each fragment is alone in its cell on a clean face, where a film that grows is crowded and rough. Energies are electronic, with no zero-point energy unless they say so. The slab is Ru80, with its lowest 40 atoms held, in a cell of 1.35 nm² by 22.5 Å, with a dipole correction. Its k-mesh is 2×2 shifted for structures and 3×3 for energies, which are extrapolated from a Gaussian smearing of 0.2 eV. Each energy had a search for lower electronic states. rev-vdW-DF2's also tested for a magnet, and the other methods have spin only where it found one. Free molecules and solids were relaxed in rev-vdW-DF2 too, in cells and meshes of their own, and each method has one cutoff for them and the slab. Atoms count as bonded within 1.22 times the sum of their covalent radii plus 0.1 Å, and hollows of different stacking aren't told apart. Wavenumbers are with the slab held still, so by the reduced mass the stretch of a bond to one of its atoms is too low, by up to about half where that atom is much the lighter.", "search": "The learned potential PET-MAD relaxed 112 starts, which were made by docking it at random sites. It then tried 96 changes to the lowest. Another learned potential relaxed 144 more starts. DFT relaxed 5 of the proposed structures.", "known_errors": ["Against 9 binding energies of H, O and small molecules on Ru, Rh and Ir, derived from measurements, the mean absolute error was 0.33 eV (29% of the mean size) in rev-vdW-DF2, 0.49 (43%) in r²SCAN+rVV10, 0.33 (29%) in optB88-vdW and 0.29 (25%) in RPBE. In rev-vdW-DF2, all of them were too strong. RPBE's error is mostly that of NH₃ and two alkanes, which it binds too weakly or not at all. In rev-vdW-DF2, 7 differences between them of over 0.2 eV (0.61 on average) were 25% off, and 100% had the right sign. So rev-vdW-DF2 missed our pass mark (0.2 eV and 25%, with differences under 50% off and 85% right in sign). Trends between faces are barely tested. No measured case had a halogen, a precursor or a large ligand, or was on Mo or a compound.", "A random 75 early fragments were searched again, about three times as hard and from another seed. In rev-vdW-DF2 that found a state over 0.1 eV lower (3% of a mean formation energy) in 6 of them, by at most 0.8 eV. The larger ones among them had had about 50 to 65 starts on PET-MAD, where later ones have 112."], "first_starts_that_became_something_else_on_PET-MAD": {"CH2CHC(CC)CHC* + H*": 1, "cyclo[C(CHCH2)CCCCH]* + H*": 1, "cyclo[C(CHCH2)CCCHC]* + H*": 1, "CH2CHC(CH)CCCH*": 1}, "formation_energy_eV": {"reaction": "7 CH4(g) → cyclo[C(CHCH2)CCCHCH]* + 11.5 H2(g)", "rev-vdW-DF2": 5.73, "r²SCAN+rVV10": 6.49, "optB88-vdW": 5.89, "RPBE": 8.29, "range": "2.56 eV, 39% of their mean size (0.76 eV without RPBE)", "signs": "agree"}, "in_rev-vdW-DF2": {"bonded": "C to 1 Ru (×5); C to 2 Ru (×2)", "bonds_to_the_slab_Å": {"C1–Ru(s)": [2.15], "C4–Ru(s)": [2.37], "C6–Ru(s)": [2.14], "C7–Ru(s)": [2.02, 2.49], "C8–Ru(s)": [2.11, 2.2], "C9–Ru(s)": [2.25], "C11–Ru(s)": [2.53]}, "own_bonds_Å": {"C1–C4": 1.44, "C4–C6": 1.45, "C6–C7": 1.47, "C7–C8": 1.44, "C8–C9": 1.47, "C6–C11": 1.46, "C9–C11": 1.44}, "bader_charge_e": -0.97, "bader_charges_e": {"C1": -0.16, "C4": -0.1, "C6": -0.11, "C7": -0.29, "C8": -0.31, "C9": -0.12, "C11": -0.11}, "work_function_eV": {"clean": 4.87, "with_it": 4.44}, "d_band_centre_of_the_bonded_atoms_when_clean_eV": -1.43, "largest_move_of_a_slab_atom_Å": 0.15, "wavenumbers_cm-1": "102 124 156 212 219 296 364 399 436 462 556 582 638 648 733 778 818 839 895 914 982 1007 1017 1095 1152 1167 1245 1262 1330 1377 1426 2955 3026 3050 3082 3103", "poses_and_their_eV_above_it_on_the_structures_mesh": [["C to 1 Ru (×5); C to 2 Ru (×2)", 0.0], ["C to 2 Ru (×3); C to 1 Ru (×2)", 0.01], ["C to 1 Ru (×5); C to 2 Ru; C to 3 Ru", 0.03], ["C to 1 Ru (×5); C to 2 Ru (×2)", 0.04], ["C to 1 Ru (×5); C to 2 Ru (×2)", 0.22]], "structure_Å": "C1 0.00 0.00 1.61; H2 -1.04 -0.19 1.34; H3 0.40 -0.74 2.32; C4 0.39 1.37 1.85; H5 1.19 1.54 2.57; C6 -0.37 2.55 1.49; C7 -1.37 2.73 0.43; C8 -1.79 4.11 0.40; C9 -0.98 4.84 1.39; H10 -1.25 5.80 1.83; C11 -0.06 3.90 1.96; H12 0.60 4.11 2.81; Ru(s) 1.28 -0.17 -0.10; Ru(s) 1.06 2.53 -0.10; Ru(s) -1.29 2.20 -1.52; Ru(s) -1.57 4.99 -1.50; Ru(s) -3.62 3.42 -0.62; Ru(s) 0.69 5.20 -0.08"}, "run_times": ["a search for a fragment's poses with the learned potential PET-MAD (92 atoms): 767 s on 16 vCPUs (Intel Xeon).", "relaxations with a learned potential, and not DFT (92 atoms): 27 s on one shared H100.", "rev-vdW-DF2 relaxation of a slab, 6 runs (80 to 92 atoms): 45 to 239 s each on 16 vCPUs (AMD EPYC).", "rev-vdW-DF2 single point on a slab, with a search for lower electronic states, 4 runs (80 to 92 atoms): 29 to 953 s each on 16 vCPUs (AMD EPYC, Intel Xeon).", "r²SCAN+rVV10 single point on a slab, with a search for lower electronic states, 2 runs (80 to 92 atoms): 156 to 625 s each on 16 vCPUs (AMD EPYC, Intel Xeon).", "optB88-vdW single point on a slab, with a search for lower electronic states, 2 runs (80 to 92 atoms): 54 to 113 s each on 16 vCPUs (AMD EPYC).", "RPBE single point on a slab, with a search for lower electronic states, 2 runs (80 to 92 atoms): 37 to 49 s each on 16 vCPUs (AMD EPYC).", "rev-vdW-DF2 force constants of an adsorbate by finite differences in the DFT code, 2 runs (92 atoms): 1,070 to 1,310 s each on 16 vCPUs (Intel Xeon)."]}